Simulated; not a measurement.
{"formula": "Ca4C3S", "space_group": "P1", "property": "relaxed structure and formation energy", "method": {"name": "r²SCAN", "program": "dft", "known_error": "On alloys and other crystals with few anions or none in our tests, it missed measured formation enthalpies by 0.05 eV per atom and volumes by 1.5% on average. Its competing phases and elements may have used any of our builds. Put on one zero, their energies agreed within 0.13 meV per atom in nine of ten, but about one magnetic run in fifty ended in another state."}, "notes": ["A learned potential took the relaxation's first steps, and DFT finished it. No distortion of lower symmetry was looked for, except any that an order of spins or orbitals brings, so the crystal may be unstable against one.", "The hull is built from a list of measured and predicted phases of these elements, in the same method. Most of those were relaxed by a learned potential and then loosely by DFT, which in a few left the potential's cell as it was.", "A label such as Ca1 counts that element's sites, in the structure's order.", "Our list of phases has no other structure of this formula, so none was compared."], "caution": "Some of these results are doubtful; see the notes after them.", "values": {"formation_energy_eV_per_atom": -0.69, "energy_above_hull_meV_per_atom": 100, "cohesive_energy_eV_per_atom": 4.96, "band_gap_eV": 0.0, "states_at_fermi_level_per_eV_per_atom": 0.04, "unenhanced_sommerfeld_coefficient_mJ_per_K2_per_mol_of_atoms": 0.09, "density_g_per_cm3": 2.36, "volume_Å3_per_atom": 20.09, "magnetic_order": "none", "dimensions_of_bonding": 3, "is_polar": true, "nearest_neighbours_Å": {"C–C": 1.33, "Ca–C": 2.47, "Ca–S": 2.74}, "neighbours": {"Ca1": "4 C at 2.48 to 2.71 Å and 2 S at 2.74 and 2.83 Å [1 more C at 2.99 Å]", "Ca2": "2 C at 2.63 and 2.86 Å and 2 S at 2.80 and 2.84 Å [CaC₂S₂, flat, with angles of 87 to 177°; 1 more C at 3.01 Å]", "Ca3": "3 C (1 at 2.61, 1 at 2.97 and 1 at 3.00 Å) and 2 S at 2.75 and 2.77 Å", "Ca4": "5 C at 2.47 to 2.94 Å [1 more C at 3.30 Å]", "C1 and C3": "1 C at 1.33 to 1.34 Å and 6 Ca at 2.60 to 2.99 Å", "C2": "2 C at 1.33 and 1.34 Å (179° apart) and 2 Ca at 2.47 and 2.48 Å", "S": "6 Ca at 2.74 to 2.84 Å"}, "shortest_distances_of_other_pairs_Å": {"Ca–Ca": 3.33}, "lowest_mixture_of_other_formulas": [{"formula": "Ca2C3", "space_group": "C2/m", "share_of_atoms": 0.625, "formation_energy_eV_per_atom": -0.28, "structure_is_from": "our own calculations"}, {"formula": "CaS", "space_group": "Fm-3m", "share_of_atoms": 0.25, "formation_energy_eV_per_atom": -2.461, "structure_is_from": "the Materials Project"}, {"formula": "Ca", "share_of_atoms": 0.125}], "energy_above_that_mixture_meV_per_atom": 100}, "structure": {"cell": {"a": 3.886, "b": 5.46, "c": 7.667, "alpha": 84.39, "beta": 89.79, "gamma": 83.2}, "sites": [["Ca", "1a", 0, 0, 0], ["Ca", "1a", 0.0132, 0.0935, 0.4714], ["Ca", "1a", 0.5481, 0.5345, 0.7891], ["Ca", "1a", 0.5825, 0.6265, 0.273], ["C", "1a", 0.1158, 0.5197, 0.0499], ["C", "1a", 0.2924, 0.3166, 0.1327], ["C", "1a", 0.4697, 0.1167, 0.2182], ["S", "1a", 0.5114, 0.0418, 0.7393]], "relaxed_in": "r²SCAN", "before_relaxation": {"source": "a calculated one from the Open Quantum Materials Database", "space_group": "P1", "cell": {"a": 3.893, "b": 5.476, "c": 7.663, "alpha": 84.68, "beta": 89.94, "gamma": 83.29}, "sites": [["Ca", "1a", 0, 0, 0], ["Ca", "1a", 0.0116, 0.0977, 0.4708], ["Ca", "1a", 0.5484, 0.5352, 0.7916], ["Ca", "1a", 0.5799, 0.6314, 0.2743], ["C", "1a", 0.1148, 0.5224, 0.0509], ["C", "1a", 0.2916, 0.3186, 0.1333], ["C", "1a", 0.4691, 0.1183, 0.2189], ["S", "1a", 0.5104, 0.0425, 0.7381]]}}, "notes_on_the_results": {"notes": ["The states at the Fermi level are averaged over about 0.1 eV. Its bands overlap so little that this average may be what gives it most of them, so they and the Sommerfeld coefficient are only rough.", "Through its 2 to 5 C and 0 to 2 S, each Ca shares a face with 0 to 1 Ca, edges with 3 to 10 Ca, and corners with 6 to 12 Ca (Ca–S/C–Ca 72 to 179°).", "The formation energy is relative to fcc Ca, graphite and orthorhombic S₈.", "No moments survive from a start with parallel spins.", "Any gap is under 0.05 eV, as the valence and conduction bands touch or nearly do. They are at most 0.04 eV apart.", "Its bands, in r²SCAN, touch or overlap only slightly, and that functional can close a real gap."]}, "run_times": {"relaxation_and_ground_state": ["The learned potential PET-MAD, first guess at the structure, which DFT may not use (8 atoms): 12 s on 4 vCPUs (Intel Xeon).", "r²SCAN single point, 4 runs (8 atoms): from 7 s (80 k-points, light settings) to 19 s (60 k-points, spin-polarised) on 4 vCPUs (AMD EPYC), summing to 52 s.", "r²SCAN relaxation (8 atoms, 120 k-points, 6 steps): 10 s on 16 vCPUs (AMD EPYC).", "r²SCAN single point with band energies (8 atoms, 140 k-points, bands at 396 k-points): 8 s on 16 vCPUs (AMD EPYC).", "r²SCAN single point with band energies, 3 runs (8 atoms, 140 k-points): from 11 s (bands at 9 k-points) to 12 s (bands at 45 k-points) on 4 vCPUs (AMD EPYC), summing to 35 s.", "Together these used 11 vCPU-minutes."]}}